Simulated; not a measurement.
{"formula": "Ba4Ir3NbO12", "space_group": "R-3m", "property": "band gap", "method": {"name": "HSE06, without phonons or spin–orbit coupling, but for the values that name the coupling", "program": "dft", "known_error": "We have no test on such crystals, and in our tests on nine compounds of Pd, Pt or Ir without moments, none an oxide, fluoride or chloride, HSE06 missed the measured gap by 0.3 eV on average, either way."}, "notes": ["In our tests on eight semiconductors of Ru or Ir, HSE06's gaps were 0.3 eV wider than measured on average, and r²SCAN's were the nearer in six.", "The change that spin–orbit coupling makes to the gap is from HSE06 made self-consistent with it.", "Coordinates of k are in the reciprocal axes of the conventional cell."], "structure": {"cell": {"a": 5.784, "c": 28.605}, "sites": [["Ba", "6c", 0, 0, 0.2143], ["Ba", "6c", 0, 0, 0.3707], ["Ir", "3a", 0, 0, 0], ["Ir", "6c", 0, 0, 0.0877], ["Nb", "3b", 0, 0, 0.5], ["O", "18h", 0.1599, 0.8401, 0.9563], ["O", "18h", 0.1637, 0.8363, 0.5394]], "relaxed_in": "r²SCAN", "starting_structure": "a guess, made by putting other elements into another crystal's structure, and relaxing or resizing it with learned potentials"}, "values": {"band_gap_eV": 1.2, "gap_type": "indirect", "valence_top_at": "zone-boundary point k = (0, 0.5, 1)", "conduction_bottom_at": "Γ", "least_direct_gap_eV": 1.63, "least_direct_gap_at": "zone-boundary point k = (0, 0.5, 1)", "band_gap_with_spin_orbit_eV": 1.12, "least_direct_gap_with_spin_orbit_eV": 1.34}, "ground_state": {"method": "r²SCAN", "program": "dft", "energy_above_hull_meV_per_atom": 0, "band_gap_eV": 0.28, "band_gap_with_spin_orbit_eV": 0.36, "magnetic_order": "none"}, "run_times": {"this_property": ["HSE06 single point with band energies (20 atoms, 64 k-points, bands at 2 k-points): 45 s on 16 vCPUs (AMD EPYC).", "HSE06 single point (20 atoms, 16 k-points): 13 s on 16 vCPUs (AMD EPYC).", "HSE06+SOC single point (20 atoms, 16 k-points): 91 s on 16 vCPUs (AMD EPYC).", "Together these used 40 vCPU-minutes."]}}